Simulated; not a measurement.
{"formula": "Ag2GaAl2", "space_group": "R-3m", "property": "plasma frequency and Fermi velocity", "method": {"name": "r²SCAN", "program": "The DFT code and BoltzTraP2 26.3.1", "known_error": "In our tests on 28 metals, its plasma frequencies missed the measured ones by 13% in the median and were mostly too high, most of all in the magnets Fe and FeSn, at 1.7 and 2.6 times the measured."}, "notes": ["BoltzTraP2 interpolated the bands from 1909 irreducible k-points. The sums over the Fermi surface are at 300 K, without spin–orbit coupling. The plasma frequency is Drude's, unscreened. All electrons are taken to have one mean free path λ, which isn't calculated. Correlations that make electrons heavier are left out."], "structure": {"cell": {"a": 2.972, "c": 32.623}, "sites": [["Ag", "6c", 0, 0, 0.2028], ["Ga", "3a", 0, 0, 0], ["Al", "6c", 0, 0, 0.3991]], "relaxed_in": "r²SCAN", "starting_structure": "a calculated one from the Alexandria database"}, "values": {"plasma_frequency_eV": 7.27, "rms_fermi_velocity_1e5_m_per_s": 11.6, "resistivity_times_mean_free_path_1e-16_ohm_m2": 11.5, "lowest_plasma_frequency_eV": 6.16, "highest_plasma_frequency_eV": 7.76, "resistivity_times_mean_free_path_along_best_axis_1e-16_ohm_m2": 10.5, "resistivity_times_mean_free_path_along_worst_axis_1e-16_ohm_m2": 14.2}, "ground_state": {"method": "r²SCAN", "program": "dft", "energy_above_hull_meV_per_atom": 42, "magnetic_order": "none"}, "notes_on_the_results": {"notes": ["The plasma frequency is 7.76 eV in the ab plane and 6.16 along c, with a root mean square of 7.27. On their own k-mesh, these sums have 0.25 states per eV and atom at the Fermi level.", "The resistivity times λ is 10.5 × 10⁻¹⁶ Ω m² in the ab plane and 14.2 along c, with a harmonic mean of 11.5."]}, "run_times": {"this_property": ["r²SCAN single point with band energies, 5 runs (5 atoms, 675 k-points): from 12 s (bands at 266 k-points) to 23 s (bands at 320 k-points) on 4 vCPUs (AMD EPYC), summing to 81 s.", "r²SCAN single point with band energies, 2 runs (5 atoms, 675 k-points): 9 s (bands at 765 k-points) and 13 s (bands at 1,909 k-points) on 16 vCPUs (AMD EPYC).", "BoltzTraP2, band interpolation and Boltzmann transport, 4 runs (5 atoms, 3 bands): from 10 s (266 irreducible k-points) to 32 s (1,909 irreducible k-points) on 4 vCPUs, summing to 64 s.", "Together these used 16 vCPU-minutes."]}}